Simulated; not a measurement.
{"reaction": "WCl6 + HF → WFCl5 + HCl", "what": "Exchange of Cl in tungsten hexachloride with HF, in the gas", "about": "Each species is calculated as one uncharged molecule in vacuum, in its lowest form found, whatever its form in a real solid, liquid or vapour. Molecules are chosen to fill series, and some have never been made.", "series": ["Exchange of Cl in WCl6 with a co-reactant, in the gas"], "method": {"program": "The DFT code, in Gaussian basis sets, with all electrons and scalar relativity (X2C).", "structures": "Shapes, conformers and spins were searched with the learned potential OrbMol-v2. The lowest few of each spin were then relaxed in PBE0-D3(BJ), which also gave the harmonic vibrations. That used x2c-TZVPPall on C and H, and the energies' basis on other atoms.", "energies": "Single points on those structures, each with a search for lower electronic states, in x2c-TZVPPall (quadruple zeta from K on) with added diffuse functions, and with no counterpoise correction. Open shells are unrestricted, and so is a singlet where that lowers it. Each species has the spin that is lowest in ωB97M-V, which is the main method. ωB97M(2) is a double hybrid.", "CCSD(T)": "On restricted Hartree–Fock orbitals, in x2c-TZVPPall, plus MP2's change on going to x2c-QZVPPall with added diffuse functions. Hf to Hg instead have cc-pwCVTZ-PP and cc-pwCVQZ-PP, with core potentials. The valence is correlated, with any shells just under it, and the rest is frozen. It isn't extrapolated to a complete basis.", "thermal_terms": "An ideal gas at 1 bar, of rigid rotors with PBE0-D3(BJ)'s unscaled harmonic vibrations. The entropy of modes under about 100 cm⁻¹ is damped by Grimme's formula. Only one conformer counts, so entropies and free energies of floppy molecules are rough. All the methods share these terms, and the spin–orbit shift.", "charges_and_bond_orders": "Intrinsic charges and spin populations come from the DFT code's own form of intrinsic atomic orbitals, and bond orders are Wiberg–Mayer indices in similar orbitals.", "spin_orbit_coupling": "Its shift is that of self-consistent two-component PBE0, in a triple-zeta basis with spin–orbit core potentials on heavy atoms. A light degenerate radical has its first-order lowering instead, and a free F, Cl or Br atom has its hydride's shift plus that lowering (an atom's from the DFT code's built-in PBE atom)."}, "check_against_measurements": "On 30 measured exchange enthalpies (nearly all the mean, per ligand, of replacing all of a centre's halides, methyls or hydrides with HF or water), ωB97M-V is off by a mean of 5 kJ/mol (11%), and passes the marks that were set beforehand. Its changes between like molecules are 19% off, and 58 of the 58 clear ones have the right sign. The other methods' mean errors are PBE0-D3(BJ) 15% on 32, r²SCAN-D4 10% on 32, ωB97M(2) 9.7%, CCSD(T) 7.6%. Cases that the two ωB97M functionals were probably fitted to don't count for those.", "check_of_the_search": "Of 139 random reactions that were searched again, with 2.5 times the effort and other random starts, 0 of 263 species and 2 of 32 saddles came out over 4 kJ/mol lower. The largest fall in a barrier was 41 kJ/mol (13%). The reaction enthalpies moved by a mean of 0.1 kJ/mol (0.04%). That leaves out 1 whose repeat hadn't ended.", "products_less_reactants": {"enthalpy_at_298_K_kJ_per_mol": {"ωB97M-V": -32.0, "PBE0-D3(BJ)": -18.0, "r²SCAN-D4": -31.4, "ωB97M(2)": -25.3, "CCSD(T)": -23.1}, "agreement": "The 5 values agree on its sign. They span 14 kJ/mol, or 44% of ωB97M-V's.", "its_parts_kJ_per_mol": {"ωB97M-V electronic energy": -27.0, "spin–orbit shift": 0.3, "PBE0-D3(BJ) zero-point energy": -4.2, "heating to 298 K": -1.1}, "PBE0-D3(BJ)_entropy_at_298_K_J_per_mol_K": 18, "ωB97M-V_Gibbs_energy_at_1_bar_kJ_per_mol": {"298 K": -37, "500 K": -41, "700 K": -45}, "D3(BJ)_dispersion's_part_of_PBE0's_value_kJ_per_mol": 7.0}, "barrier": {"path": "One step, in the reactant's spin, in which one molecule of the co-reactant binds to the centre, and passes a hydrogen to the leaving ligand's donor atom. No other mechanism was searched, and one may be faster. Any complex of the two reactants isn't calculated here. Where a Lewis acid meets a base such as NH3 or H2O, the barrier from their complex can be higher by 100 kJ/mol or more.", "search": "It's the lowest found in 16 tries with the learned potential OrbMol-v2, refined in PBE0-D3(BJ). It was followed downhill to both sides in PBE0-D3(BJ) too.", "check_against_measurements": "This kind of step is unchecked, as the check had no such case. A check on 9 measured activation energies (of β-hydride elimination from alkyls of B, Al and Ga, and of the decay of SiH4, Si2H6 and GeH4) missed its marks, as only 5 gave a saddle in PBE0. With ωB97M-V added for such saddles, 9 of the same cases give one, and ωB97M-V is off by a mean of 10 kJ/mol (6.3%), and most on Si2H6, whose saddle lies under its products. Its changes between like molecules are 83% off, and too few are clear for a verdict.", "from_the_separate_reactants_to_the_saddle_without_tunnelling": {"enthalpy_at_298_K_kJ_per_mol": {"ωB97M-V": 77.7, "PBE0-D3(BJ)": 88.8, "r²SCAN-D4": 77.1, "ωB97M(2)": 83.8, "CCSD(T)": 90.6}, "agreement": "The 5 values agree on its sign. They span 13 kJ/mol, or 17% of ωB97M-V's.", "its_parts_kJ_per_mol": {"ωB97M-V electronic energy": 86.5, "spin–orbit shift": 0.1, "PBE0-D3(BJ) zero-point energy": -3.0, "heating to 298 K": -5.9}, "PBE0-D3(BJ)_entropy_at_298_K_J_per_mol_K": -128, "ωB97M-V_Gibbs_energy_at_1_bar_kJ_per_mol": {"298 K": 116, "500 K": 142, "700 K": 168}, "D3(BJ)_dispersion's_part_of_PBE0's_value_kJ_per_mol": -3.9}, "saddle_in_PBE0-D3(BJ)": {"imaginary_wavenumber_cm⁻¹": 397, "breaking": [{"bond": "F–H", "length_Å": 1.205, "order": 0.3}, {"bond": "W–Cl", "length_Å": 2.833, "order": 0.33}], "forming": [{"bond": "Cl–H", "length_Å": 1.459, "order": 0.57}, {"bond": "W–F", "length_Å": 2.103, "order": 0.38}], "moving_hydrogen's_intrinsic_charge_e": 0.33, "centre's_intrinsic_charge_e": 1.43, "atoms_Å": "W 0.000 0.000 0.000; Cl -1.379 -1.682 -0.562; Cl 1.664 -0.880 -1.329; Cl 0.981 2.020 -0.052; Cl -1.060 0.397 2.006; Cl 1.354 -1.069 1.520; Cl -0.611 0.756 -2.661; F -1.715 1.149 -0.401; H -1.503 1.177 -1.587"}}, "rates": {"method": "Transition-state theory for this one path, with no tunnelling or recrossing, for a free precursor molecule in 100 Pa of the co-reactant. It's capped where the step or its reverse would outrun the collisions of hard spheres 5 Å across. Where the two bind by over about 90 kJ/mol, most of the precursor can be held as their complex, and reacts more slowly than this. It's the forward rate alone, in the high-pressure limit, so a small molecule at a reactor's pressure can be far slower, and a surface far faster. The rates aren't checked against measurements, and an error of 10 kJ/mol changes one 8-fold at 300 °C. The methods share their entropies, whose error can be tenfold too, and isn't in the spread.", "200 °C": {"log10_of_the_rate_per_s": {"ωB97M-V": -5.3, "PBE0-D3(BJ)": -6.5, "r²SCAN-D4": -5.3, "ωB97M(2)": -6.0, "CCSD(T)": -6.7}, "spread_across_methods_in_powers_of_ten": 1.5, "in_ωB97M-V": {"set_by": "the saddle", "ΔH_kJ_per_mol": 77, "log10_of_the_prefactor_of_exp(−ΔH/RT)_per_s": 3.2}}, "300 °C": {"log10_of_the_rate_per_s": {"ωB97M-V": -3.8, "PBE0-D3(BJ)": -4.8, "r²SCAN-D4": -3.7, "ωB97M(2)": -4.3, "CCSD(T)": -4.9}, "spread_across_methods_in_powers_of_ten": 1.2, "in_ωB97M-V": {"set_by": "the saddle", "ΔH_kJ_per_mol": 77, "log10_of_the_prefactor_of_exp(−ΔH/RT)_per_s": 3.2}}, "400 °C": {"log10_of_the_rate_per_s": {"ωB97M-V": -2.6, "PBE0-D3(BJ)": -3.5, "r²SCAN-D4": -2.6, "ωB97M(2)": -3.1, "CCSD(T)": -3.6}, "spread_across_methods_in_powers_of_ten": 1.0, "in_ωB97M-V": {"set_by": "the saddle", "ΔH_kJ_per_mol": 77, "log10_of_the_prefactor_of_exp(−ΔH/RT)_per_s": 3.3}}}, "species": [{"species": "WCl6", "name": "tungsten hexachloride", "formula": "Cl6W", "spin": "singlet", "starts_relaxed": {"by the learned potential": 16, "by DFT, until clearly higher": 3}, "in_PBE0-D3(BJ)": {"bonds_to_the_centre": [{"ligand": "Cl", "count": 6, "distances_Å": {"W–Cl": 2.282}, "bond_order": 0.94, "relaxed_force_constant_N_per_m": 225, "ligand's_intrinsic_charge_e": -0.22}], "angles_degrees": {"Cl–W–Cl": [90, 180]}, "centre's_charge_e": {"intrinsic": 1.34, "Bader": 2.61}, "dipole_moment_D": 0.01, "highest_filled_level_eV": -9.13, "orbital_gap_eV": 4.0, "zero_point_energy_kJ_per_mol": 21.4, "entropy_at_298_K_J_per_mol_K": 414, "strongest_harmonic_infrared_bands_[cm⁻¹,km/mol]": [[168, 66], [376, 515]], "atoms_Å": "W 0.000 0.000 0.000; Cl -1.556 -1.599 -0.481; Cl 1.523 -1.087 -1.306; Cl 1.555 1.600 0.483; Cl -1.523 1.087 1.306; Cl 0.686 -1.212 1.808; Cl -0.686 1.213 -1.807"}}, {"species": "HF", "name": "hydrogen fluoride", "formula": "HF", "smiles": "F", "spin": "singlet"}, {"species": "WFCl5", "name": "pentachlorofluorotungsten", "formula": "Cl5FW", "spin": "singlet", "starts_relaxed": {"by the learned potential": 16, "by DFT, until clearly higher": 3}, "in_PBE0-D3(BJ)": {"bonds_to_the_centre": [{"ligand": "F", "count": 1, "distances_Å": {"W–F": 1.85}, "bond_order": 0.77, "relaxed_force_constant_N_per_m": 431, "ligand's_intrinsic_charge_e": -0.4}, {"ligand": "Cl", "count": 1, "distances_Å": {"W–Cl": 2.268}, "bond_order": 1.01, "relaxed_force_constant_N_per_m": 252, "ligand's_intrinsic_charge_e": -0.23}, {"ligand": "Cl", "count": 4, "distances_Å": {"W–Cl": 2.28}, "bond_order": 0.94, "relaxed_force_constant_N_per_m": 235, "ligand's_intrinsic_charge_e": -0.23}], "angles_degrees": {"Cl–W–Cl": [90, 91, 177], "Cl–W–F": [89, 180]}, "centre's_charge_e": {"intrinsic": 1.53, "Bader": 2.78}, "dipole_moment_D": 0.74, "highest_filled_level_eV": -9.17, "orbital_gap_eV": 3.93, "zero_point_energy_kJ_per_mol": 24.1, "entropy_at_298_K_J_per_mol_K": 419, "strongest_harmonic_infrared_bands_[cm⁻¹,km/mol]": [[175, 49], [242, 32], [362, 44], [381, 353], [663, 128]], "atoms_Å": "W 0.000 0.000 0.000; F -0.531 -0.145 1.767; Cl 0.650 0.178 -2.165; Cl 0.344 -2.253 -0.023; Cl 2.136 0.318 0.727; Cl -2.169 -0.327 -0.619; Cl -0.377 2.244 0.130"}}, {"species": "HCl", "name": "hydrogen chloride", "formula": "HCl", "smiles": "Cl", "spin": "singlet"}], "run_times": ["search over shapes, conformers and spins, with the learned potential OrbMol-v2, 4 runs (2 to 7 atoms): 9 to 24 s each on 4 vCPUs (AMD EPYC).", "PBE0-D3(BJ) relaxations and vibrations, in the DFT code, 2 runs (7 atoms): 436 to 438 s each on 8 vCPUs (AMD EPYC).", "single points in four functionals, with PBE0's charges and bond orders, in the DFT code, 3 runs (7 to 9 atoms): 51 to 197 s each on 8 vCPUs (AMD EPYC).", "PBE0-D3(BJ) relaxations and vibrations, in the DFT code, 2 runs (2 atoms): 4 s each on 4 vCPUs (AMD EPYC).", "single points in four functionals, with PBE0's charges and bond orders, in the DFT code, 2 runs (2 atoms): 8 to 9 s each on 4 vCPUs (AMD EPYC).", "PBE0 single points without and with spin–orbit coupling, in the DFT code, 5 runs (2 to 9 atoms): 3 to 32 s each on 4 vCPUs (AMD EPYC).", "CCSD(T) in a triple-zeta basis, and MP2 in a quadruple-zeta one, in the DFT code, 3 runs (7 to 9 atoms): 104 to 349 s each on 16 vCPUs (AMD EPYC).", "CCSD(T) in a triple-zeta basis, and MP2 in a quadruple-zeta one, in the DFT code, 2 runs (2 atoms): 3 s each on 4 vCPUs (AMD EPYC).", "search for the saddle point, with the learned potential OrbMol-v2 (9 atoms): 145 s on 4 vCPUs (AMD EPYC).", "PBE0-D3(BJ) saddle search and vibrations, in the DFT code (9 atoms): 1,006 s on 8 vCPUs (AMD EPYC)."]}